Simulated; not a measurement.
{"formula": "MnAuZn3", "space_group": "Cmcm", "property": "magnetic ground state among collinear orders", "method": {"name": "r²SCAN", "program": "dft", "known_error": "On metals of V to Ni other than oxides and halides in our tests, it told rightly whether a magnet has a net moment or is an antiferromagnet in 82 of 96, made strong magnets' net moments 14% too large on average, and gave moments to 13 of 22 that have no magnetic order. Its competing phases and elements may have used any of our builds. Put on one zero, their energies agreed within 0.13 meV per atom in nine of ten, but about one magnetic run in fifty ended in another state."}, "notes": ["The moments are spins alone, and a site's is that within a sphere whose radius is about 0.4 of its atom's shortest bond.", "The values with spin–orbit coupling rest on a further run, with no atom moved and the spins started along c. All the others leave it out.", "Plain r²SCAN's moments in the antiferromagnetic metals that we tested were about right where the measured ones are large, but 1 to 2 μB too high where those are about 2 μB or less. Plain r²SCAN also gives moments, small or large, to many metals that have no magnetic order."], "caution": "Some of these results are doubtful; see the notes after them.", "structure": {"cell": {"a": 3.922, "b": 19.417, "c": 3.903}, "sites": [["Mn", "4c", 0, 0.1466, 0.25], ["Au", "4c", 0, 0.3479, 0.25], ["Zn", "4c", 0, 0.5495, 0.25], ["Zn", "4c", 0, 0.7498, 0.25], ["Zn", "4c", 0, 0.9544, 0.25]], "relaxed_in": "r²SCAN", "starting_structure": "a calculated one from the Alexandria database"}, "values": {"magnetic_order": "antiferromagnetic", "kind_of_order_is_decided_in_this_method": true, "net_moment_μB_per_formula_unit": 0.0, "site_moments_μB": {"Mn": [3.96, -3.96]}, "with_spin_orbit": {"sizes_of_spin_moments_μB": {"Mn": 3.96}}, "without_it_on_the_same_k_points": {"sizes_of_spin_moments_μB": {"Mn": 3.96}}, "list_of_orders": [{"order": "the ground state's order (spins opposed in none of the Mn–Mn pairs at 3.90 Å, all at 3.92 Å, half at 4.88 Å and none at 6.02 Å)", "energy_meV_per_magnetic_atom": -110}, {"order": "spins opposed in all of the Mn–Mn pairs at 3.90 Å, none at 3.92 Å, half at 4.88 Å and half at 6.02 Å", "energy_meV_per_magnetic_atom": -96}, {"order": "parallel spins", "energy_meV_per_magnetic_atom": 0}, {"order": "spins opposed in none of the Mn–Mn pairs at 3.90 Å, none at 3.92 Å, none at 4.88 Å and all at 6.02 Å", "energy_meV_per_magnetic_atom": 9.6}]}, "ground_state": {"method": "r²SCAN", "program": "dft", "energy_above_hull_meV_per_atom": 40}, "notes_on_the_results": {"notes": ["By their coarse meshes of k-points, the list's energies can be several meV off.", "Spins are parallel out to 3.90 Å, and opposed in all of the Mn–Mn pairs at 3.92 Å and in half at 4.88 Å. The spins form (110) layers 1.1 to 2.7 Å apart, two up and two down.", "This is the lowest state found from 19 collinear starts. The list's distances and energies, per Mn, are from rougher runs with fewer k-points, on one structure close to the final one. With the two compared states relaxed and with the full k-points, this state lies 70 meV per Mn below parallel spins. The list leaves out further states, from +15.2 up.", "In its magnetic order, a distortion strains the crystal by up to 0.5%, which is averaged out in the structure that is given."]}}